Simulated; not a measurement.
{"formula": "TiZn3", "space_group": "Pm-3m", "property": "surface energy and work function", "of": {"face": "(1 1 0)", "terminations": ["2 Zn, with TiZn at 1.37 Å beneath it as cut", "TiZn, with 2 Zn at 1.37 Å beneath it as cut"]}, "method": {"name": "r²SCAN on a slab", "program": "dft", "known_error": "In our r²SCAN tests on four faces of Fe and Ni, work functions were 0.25 to 1.0 eV too low, and Fe's mean surface energy matched measurement; other magnets' are untested."}, "notes": ["The slab was started in the crystal's magnetic order, and no other was tried at the face.", "The surface stress is rough: in our test on one face of a metal, it went from 0.8 to 1.9 N/m with the mesh and the thickness.", "The moments are sizes, for each element's outermost atoms, however deep those lie. Each is within a sphere whose radius is about 0.4 of its atom's shortest bond, so a change in that bond at the face changes the value by that alone.", "The cut breaks 28.2 Ti–Zn (2.74 Å) and 28.2 Zn–Zn (2.74 Å) bonds per nm², for the two new faces together.", "The slab's two sides differ, so its energy and stress are their means, and any pair of numbers is in the order of the terminations.", "The slab is bare and stoichiometric. A learned potential (PET-OMat) chose its cut and starting positions, from which r²SCAN relaxed it, with its middle held. A reconstruction may have been missed, and no other thickness was tried."], "caution": "The crystal's structure or ground state is in some doubt; see the notes after the results.", "structure": {"cell": {"a": 3.878}, "sites": [["Ti", "1a", 0, 0, 0], ["Zn", "3c", 0, 0.5, 0.5]], "relaxed_in": "r²SCAN", "starting_structure": "a measured one from the Crystallography Open Database", "slab": {"atoms": 32, "thickness_A": 11.0, "surface_cell": {"a": 5.48, "b": 7.76, "gamma": 90.0}}}, "values": {"mean_surface_energy_J_per_m2": 1.78, "work_function_eV": [4.15, 3.9], "mean_tensile_surface_stress_averaged_over_directions_N_per_m": 0.7, "outer_atoms_move_out_from_slab_middle_A": [{"Zn": -0.09}, {"Ti": -0.05, "Zn": 0.0}], "moment_within_spheres_of_topmost_atoms_μB": [{"Ti": 0.88}, {"Ti": 1.3}], "their_moment_within_spheres_in_the_crystal_μB": [{"Ti": 0.7}, {"Ti": 0.7}]}, "ground_state": {"method": "r²SCAN", "program": "dft", "energy_above_hull_meV_per_atom": 1, "magnetic_order": "antiferromagnetic"}, "notes_on_the_results": {"notes": ["Another cut of this face gives 1.64 J/m².", "The remaining notes are on the crystal's structure and ground state.", "Only some starts reach its moments, and DFT often gives such a metal moments that the real one lacks, so this one's may not be real."]}, "run_times": {"this_property": ["The learned potential PET-OMat, first guess at the structure, which DFT may not use (8 atoms): 7 s on 4 vCPUs (Intel Xeon).", "The learned potential PET-OMat, screening and relaxations of candidate slabs, 3 runs (at most 96 atoms): from 21 s (1 face) to 97 s (8 faces) on 16 vCPUs, summing to 2.5 min.", "r²SCAN relaxation in a fixed cell, 4 runs (spin-polarised, cell with vacuum): from 33 s (24 atoms, 49 k-points, 4 steps) to 89 s (32 atoms, 35 k-points, 4 steps) on 16 vCPUs (AMD EPYC), summing to 3.7 min.", "r²SCAN single point, 4 runs (spin-polarised, cell with vacuum): from 42 s (24 atoms, 100 k-points) to 2.6 min (32 atoms, 70 k-points) on 16 vCPUs (AMD EPYC), summing to 5.0 min.", "r²SCAN single point, 3 runs (8 atoms, spin-polarised): from 66 s (1,500 k-points) to 2.2 min (1,680 k-points) on 4 vCPUs (AMD EPYC), summing to 4.6 min.", "Together these used 3.3 vCPU-hours.", "These runs were for 4 cuts of its faces together."]}}